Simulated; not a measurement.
{"formula": "PO2", "space_group": "P2_1/m", "property": "spin–orbit splittings at the band edges", "method": {"name": "r²SCAN with spin–orbit coupling", "program": "dft", "known_error": "In our tests on 11 semiconductors with no atom heavier than tellurium, r²SCAN's split-off energies were typically 5% under the measured ones (in Carrier and Wei, arXiv:cond-mat/0403409), while its gaps are usually too narrow, and its spin splittings have had only one test against measurement (Sakano et al., arXiv:1205.3005)."}, "notes": ["The bands, and so the gap, were made self-consistent with spin–orbit coupling, with no atom moved.", "The crystal has an inversion, which with time reversal keeps every level twofold, so no band's spins are split.", "Coordinates of k are in the reciprocal axes of the conventional cell.", "The remaining notes are on the crystal's structure and ground state.", "The gap in r²SCAN+rVV10 is typically 20 to 30% too narrow, by our tests."], "caution": "The crystal's structure or ground state is in some doubt; see the notes after the results.", "values": {"r²SCAN_gap_without_the_coupling_eV": 5.16, "r²SCAN_gap_with_the_coupling_eV": 5.16, "valence_top_at": "near k = (0, 0.42, 0.5)", "conduction_bottom_at": "near k = (0.42, 0.48, −0.02)", "valence_spin_splitting_meV": 0, "valence_spin_splitting_coefficient_α_eV_Å": 0, "conduction_spin_splitting_meV": 0, "conduction_spin_splitting_coefficient_α_eV_Å": 0}, "structure": {"cell": {"a": 4.483, "b": 6.414, "c": 5.027, "beta": 90.81}, "sites": [["P", "2e", 0.2179, 0.25, 0.3878], ["P", "2e", 0.7259, 0.25, 0.7736], ["O", "2e", 0.3794, 0.25, 0.6707], ["O", "2e", 0.8803, 0.25, 0.4737], ["O", "4f", 0.2857, 0.0567, 0.232]], "relaxed_in": "r²SCAN+rVV10", "starting_structure": "a calculated one from the Alexandria database"}, "ground_state": {"method": "r²SCAN+rVV10", "program": "dft", "energy_above_hull_meV_per_atom": 101, "magnetic_order": "none"}, "notes_on_the_results": {"notes": ["Without the coupling, neither edge is a threefold level that lies clear of the other bands, so no split-off energy is given.", "The remaining notes are on the crystal's structure and ground state.", "Another structure of this formula, one built by analogy in space group Pnma, lies 93 meV per atom below the crystal."]}, "run_times": {"this_property": ["r²SCAN single point, 2 runs (12 atoms): 7 s (72 k-points) and 10 s (280 k-points) on 4 vCPUs (AMD EPYC).", "r²SCAN single point with band energies (12 atoms, 72 k-points, bands at 147 k-points): 6 s on 16 vCPUs (AMD EPYC).", "r²SCAN single point with band energies, 4 runs (12 atoms, 72 k-points): from 4 s (bands at 10 k-points) to 9 s (bands at 40 k-points) on 4 vCPUs (AMD EPYC), summing to 26 s.", "r²SCAN+SOC single point with band energies (12 atoms, 72 k-points, with a search for the band edges over many further k-points): 8 s on 16 vCPUs (AMD EPYC).", "Together these used 6.6 vCPU-minutes."]}}